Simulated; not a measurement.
{"formula": "MnFeAs", "space_group": "P-62m", "property": "magnetic ground state among collinear orders", "method": {"name": "r²SCAN", "program": "dft", "known_error": "On metals of V to Ni other than oxides and halides in our tests, it told rightly whether a magnet has a net moment or is an antiferromagnet in 82 of 96, made strong magnets' net moments 14% too large on average, and gave moments to 13 of 22 that have no magnetic order. Its competing phases and elements may have used one too. Put on one zero, their energies agreed within 0.13 meV per atom in nine of ten, but about one magnetic run in fifty ended in another state."}, "notes": ["The moments are spins alone, and a site's is that within a sphere whose radius is about 0.4 of its atom's shortest bond.", "A label such as As1 counts that element's sites, in the structure's order.", "A real form can lie above another if it is made at high pressure or temperature. DFT can also misrank two forms, as r²SCAN puts rutile above anatase, and hcp Co above bcc.", "r²SCAN puts the magnetic metals Cr, Fe and Co too low in energy beside many of their compounds, so one that has been made can seem unstable, most of all where that element is among its competing phases.", "r²SCAN can give a metal moments that are too large, or that the real one lacks, and can choose the wrong order.", "r²SCAN's large moments on Mn made several metals' volumes over 5% too large in our tests."], "caution": "Some of these results are doubtful; see the notes after them.", "structure": {"cell": {"a": 6.273, "c": 3.738}, "sites": [["Mn", "3f", 0.4062, 0, 0], ["Fe", "3g", 0.7568, 0, 0.5], ["As", "1a", 0, 0, 0], ["As", "2d", "1/3", "2/3", 0.5]], "relaxed_in": "r²SCAN", "starting_structure": "a measured one from the Crystallography Open Database"}, "values": {"magnetic_order": "antiferromagnetic", "kind_of_order_is_decided_in_this_method": true, "net_moment_μB_per_formula_unit": 0.0, "site_moments_μB": {"Mn": [3.74, -3.74, 3.71, -3.71], "Fe": [2.55, -2.55, 2.46, -2.46], "As1": [0.06, -0.06]}, "list_of_orders": [{"order": "the ground state's order (spins opposed in none of the Fe–Fe pairs at 2.64 Å, 2/3 of the Fe–Mn pairs at 2.89 Å and none at 2.90 Å)", "energy_meV_per_magnetic_atom": -97}, {"order": "spins opposed in 2/3 of the Fe–Fe pairs at 2.64 Å, all of the Fe–Mn pairs at 2.89 Å and 1/3 at 2.90 Å", "energy_meV_per_magnetic_atom": -39}, {"order": "spins opposed in 2/3 of the Fe–Fe pairs at 2.64 Å, none of the Fe–Mn pairs at 2.89 Å and 2/3 at 2.90 Å", "energy_meV_per_magnetic_atom": -37}, {"order": "Fe opposed to Mn (spins opposed in none of the Fe–Fe pairs at 2.64 Å, all of the Fe–Mn pairs at 2.89 Å and all at 2.90 Å)", "energy_meV_per_magnetic_atom": -30}, {"order": "parallel spins", "energy_meV_per_magnetic_atom": 0}]}, "ground_state": {"method": "r²SCAN", "program": "dft", "energy_above_hull_meV_per_atom": 91}, "notes_on_the_results": {"notes": ["By their coarse meshes of k-points, the list's energies can be several meV off.", "Its volume ends 6% larger than in the measured structure from which it began, which is beyond the usual error.", "Another structure of this formula, one from the Materials Project in space group P4/nmm, lies 84 meV per atom below the crystal.", "Spins are parallel out to 2.64 Å, and opposed in 2/3 of the Fe–Mn pairs at 2.89 Å and in none at 2.90 Å.", "This is the lowest state found from 21 collinear starts. The list's distances and energies, per Mn or Fe atom, are from rougher runs with fewer k-points, on one structure close to the final one. With the two compared states relaxed and with the full k-points, this state lies 5.0 meV per Mn or Fe atom below parallel spins. The list leaves out further states, from −10.3 up.", "By our own fit to the orders' energies, the couplings compete. So a non-collinear order, which this search leaves out, is likely to be lower.", "In its magnetic order, a distortion strains the crystal by up to 1.0% and shifts atoms by up to 0.10 Å, which is averaged out in the structure that is given."]}}